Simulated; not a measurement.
{"formula": "Pd14PtTe", "space_group": "Amm2", "property": "relaxed structure and formation energy", "method": {"name": "r²SCAN", "program": "dft", "known_error": "On alloys and other crystals with few anions or none in our tests, it missed measured formation enthalpies by 0.05 eV per atom and volumes by 1.5% on average. Its competing phases and elements may have used any of our builds. Put on one zero, their energies agreed within 0.13 meV per atom in nine of ten, but about one magnetic run in fifty ended in another state."}, "notes": ["A learned potential took the relaxation's first steps, and DFT finished it. No distortion of lower symmetry was looked for, except any that an order of spins or orbitals brings, so the crystal may be unstable against one.", "The values with spin–orbit coupling rest on a further run, with no atom moved and the spins started along c. All the others leave it out.", "The hull is built from a list of measured and predicted phases of these elements, in the same method. Most of those were relaxed by a learned potential and then loosely by DFT, which in a few left the potential's cell as it was.", "In our tests the cohesive energies of 22 transition metals missed by 0.4 eV per atom on average, and a compound carries its elements' errors in proportion.", "The states at the Fermi level are averaged over about 0.1 eV.", "A label such as Pd1 counts that element's sites, in the structure's order.", "The formation energy is relative to fcc Pd (ferromagnetic in r²SCAN, unlike the real metal; the moments lower that metal by about 10 meV per Pd atom), fcc Pt and trigonal Te.", "Our list of phases has no other structure of this formula, so none was compared."], "caution": "Some of these results are doubtful; see the notes after them.", "values": {"formation_energy_eV_per_atom": -0.04, "energy_above_hull_meV_per_atom": 46, "cohesive_energy_eV_per_atom": 4.12, "band_gap_eV": 0.0, "states_at_fermi_level_per_eV_per_atom": 1.32, "unenhanced_sommerfeld_coefficient_mJ_per_K2_per_mol_of_atoms": 3.1, "density_g_per_cm3": 12.25, "volume_Å3_per_atom": 15.36, "magnetic_order": "ferromagnetic", "kind_of_order_is_decided_in_this_method": false, "net_moment_μB_per_formula_unit": 3.57, "formation_energy_with_spin_orbit_eV_per_atom": -0.038, "band_gap_with_spin_orbit_eV": 0.0, "states_at_fermi_level_with_spin_orbit_per_eV_per_atom": 1.39, "dimensions_of_bonding": 3, "is_polar": true, "nearest_neighbours_Å": {"Pd–Pd": 2.77, "Pd–Te": 2.77, "Pd–Pt": 2.78}, "neighbours": {"Pd1, Pd2 and Pd5": "12 Pd at 2.77 to 2.80 Å [anticuboctahedron]", "Pd3": "11 Pd (7 at 2.78, 2 at 2.80 and 2 at 2.81 Å) and 1 Pt at 2.80 Å [cuboctahedron]", "Pd4": "11 Pd at 2.78 to 2.82 Å and 1 Te at 2.78 Å", "Pd6": "2 Te at 2.77 and 2.80 Å, 2 Pt at 2.78 and 2.79 Å and 8 Pd at 2.78 to 2.82 Å", "Pd7": "10 Pd at 2.77 to 2.81 Å, 1 Pt at 2.81 Å and 1 Te at 2.82 Å", "Pt": "10 Pd at 2.78 to 2.81 Å and 2 Te at 2.80 Å", "Te": "10 Pd at 2.77 to 2.82 Å and 2 Pt at 2.80 Å [TePd₁₀Pt₂ anticuboctahedron]"}, "lowest_mixture_of_other_formulas": [{"formula": "Pd7Pt", "space_group": "Fm-3m", "share_of_atoms": 0.5, "formation_energy_eV_per_atom": -0.015, "structure_is_from": "Alexandria"}, {"formula": "Pd5Te", "space_group": "C2/m", "share_of_atoms": 0.375, "formation_energy_eV_per_atom": -0.208, "structure_is_by_analogy": true}, {"formula": "Pd", "share_of_atoms": 0.125}], "energy_above_that_mixture_meV_per_atom": 46}, "structure": {"cell": {"a": 9.131, "b": 5.595, "c": 9.619}, "sites": [["Pd", "2a", 0, 0, 0], ["Pd", "2a", 0, 0, 0.5], ["Pd", "4c", 0.2478, 0, 0.1671], ["Pd", "4c", 0.2483, 0, 0.6673], ["Pd", "4d", 0, 0.2498, 0.2497], ["Pd", "4e", 0.5, 0.2488, 0.0823], ["Pd", "8f", 0.248, 0.2489, 0.4173], ["Pt", "2b", 0.5, 0, 0.332], ["Te", "2b", 0.5, 0, 0.8302]], "relaxed_in": "r²SCAN", "before_relaxation": {"source": "a calculated one from the Alexandria database", "space_group": "Amm2", "cell": {"a": 9.219, "b": 5.651, "c": 9.702}, "sites": [["Pd", "2a", 0, 0, 0], ["Pd", "2a", 0, 0, 0.5002], ["Pd", "4c", 0.2484, 0, 0.1678], ["Pd", "4c", 0.2485, 0, 0.6677], ["Pd", "4d", 0, 0.2498, 0.2499], ["Pd", "4e", 0.5, 0.2489, 0.0841], ["Pd", "8f", 0.2487, 0.2489, 0.4178], ["Pt", "2b", 0.5, 0, 0.3336], ["Te", "2b", 0.5, 0, 0.832]]}}, "notes_on_the_results": {"notes": ["The magnetic order is undecided, since the lowest states are too close to rank with confidence. DFT often gives a metal weak moments that the real one lacks, so this one's may not be real."]}, "run_times": {"relaxation_and_ground_state": ["The learned potential PET-MAD, first guess at the structure, which DFT may not use (16 atoms): 11 s on 4 vCPUs (AMD EPYC).", "r²SCAN single point, 2 runs (16 atoms): 26 s (144 k-points, light settings) and 34 s (48 k-points, spin-polarised) on 4 vCPUs (Intel Xeon).", "r²SCAN single point, 56 runs: from 10 s (16 atoms, 144 k-points, spin-polarised, light settings) to 5.7 min (32 atoms, 480 k-points, spin-polarised) on 16 vCPUs, summing to 41 min.", "r²SCAN relaxation, 2 runs (16 atoms): 22 s (180 k-points, spin-polarised, 4 steps) and 2.2 min (960 k-points, 7 steps) on 16 vCPUs.", "r²SCAN single point (32 atoms, 64 k-points, spin-polarised, light settings): 5.2 min on 16 vCPUs (Intel Xeon).", "r²SCAN single point with band energies (16 atoms, 960 k-points, bands at 154 k-points, spin-polarised): 2.7 min on 16 vCPUs (Intel Xeon).", "r²SCAN single point with density of states (16 atoms, 108 k-points, 864-point k-mesh for the density of states, spin-polarised): 28 s on 16 vCPUs (AMD EPYC).", "r²SCAN+SOC single point with density of states (16 atoms, 108 k-points, 864-point k-mesh for the density of states): 88 s on 16 vCPUs (AMD EPYC).", "Together these used 14 vCPU-hours."]}}